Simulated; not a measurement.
{"formula": "RbAcZnTe3", "space_group": "P2_1/m", "property": "orbital make-up of the electronic states", "method": {"name": "r²SCAN+rVV10, with Löwdin's projections of the states", "program": "our DFT code", "known_error": "In our tests on 61 crystals, our DFT code and VASP agreed within 0.05 eV on a centre and 1 point on a share nine times in ten, but another choice of orbitals often changes a share by 10 to 60% of itself, and typically moves a centre by 0.1 eV, or by 0.3 for an early metal's d and 0.7 for a metal's p."}, "notes": ["Our DFT code projects the states on free atoms' orbitals, made orthogonal by Löwdin's method, and our own script averages over energy, so counts and shares are approximate.", "A shell's centre is the mean energy of the middle 80% of its filled states, over all its element's atoms, and its marks are the means around their 10% and 90% points. Its count includes its share of the bonds, so a formally empty shell has one too.", "In our tests against measurement (in arXiv:1505.05245 and arXiv:2007.11150), r²SCAN put the d states of Zn and Cd 1.6 to 3.2 eV too high.", "Energies are from the valence-band top, and states are counted down to −12 eV, or −17 for Rb 4p, Zn 3d, Ac 6d, Te 5s and Te 5p. A shell may have gaps between its marks, so its centre is a mean and needn't be a level. Weight in a distant band can pull a mark far out, and the centre too.", "The shares of the highest filled and the lowest empty state are means over any states that are degenerate with them. Those within 0.3 eV can differ, since a flatter band nearby can outweigh that state.", "The d shell of Ac is wide enough to take in part of the neighbours' states, so its weight in the filled states can be too high.", "The f shell of Ac is empty in the free atom, so its count is mixed in from other states, and its weight in the filled states depends much on the projection.", "These states are calculated without spin–orbit coupling, which would split Rb 4p and Te 5p.", "The remaining notes are on the crystal's structure and ground state.", "The gap in r²SCAN+rVV10 is typically 20 to 30% too narrow, by our tests.", "With spin–orbit coupling a gap in r²SCAN+rVV10 is usually too narrow, so it needn't be nearer the real one than the gap without."], "caution": "Some of these results are doubtful; see the notes after them.", "structure": {"cell": {"a": 10.115, "b": 4.626, "c": 10.494, "beta": 104.46}, "sites": [["Rb", "2e", 0.2035, 0.25, 0.2447], ["Zn", "2e", 0.0799, 0.25, 0.611], ["Ac", "2e", 0.6763, 0.25, 0.1447], ["Te", "2e", 0.0906, 0.25, 0.8622], ["Te", "2e", 0.5446, 0.25, 0.8237], ["Te", "2e", 0.8148, 0.25, 0.4741]], "relaxed_in": "r²SCAN+rVV10", "starting_structure": "a calculated one from the Alexandria database"}, "values": {"filled_shells": {"Rb 4p": {"electrons_per_atom": 6.0, "centre_eV": -10.78, "lower_mark_eV": -11.0, "upper_mark_eV": -10.4}, "Zn 3d": {"electrons_per_atom": 10.0, "centre_eV": -6.74, "lower_mark_eV": -6.8, "upper_mark_eV": -6.6}, "Ac 6d": {"electrons_per_atom": 1.9, "centre_eV": null, "lower_mark_eV": null, "upper_mark_eV": -0.8}, "Ac 5f": {"electrons_per_atom": 0.5, "centre_eV": -2.02, "lower_mark_eV": -9.5, "upper_mark_eV": -0.3}, "Te 5s": {"electrons_per_atom": 1.8, "centre_eV": -9.96, "lower_mark_eV": -11.0, "upper_mark_eV": -8.1}, "Te 5p": {"electrons_per_atom": 4.8, "centre_eV": -1.36, "lower_mark_eV": -3.3, "upper_mark_eV": -0.4}}, "shares_within_0.3_eV_of_the_valence_band_top_percent": {"Te 5p": 88, "Ac 5f": 6, "Ac 6d": 2, "Zn 3d": 1, "the rest": 2}, "shares_within_0.3_eV_of_the_conduction_band_bottom_percent": {"Te 5p": 24, "Ac 6d": 3, "Ac 5f": 2, "Te 5s": 2, "the rest": 70}, "shares_of_the_highest_filled_state_percent": {"Te 5p": 88, "Ac 5f": 9, "Ac 6d": 2, "the rest": 1}, "shares_of_the_lowest_empty_state_percent": {"Te 5p": 23, "Ac 5f": 2, "Ac 6d": 2, "Te 5s": 2, "the rest": 70}}, "ground_state": {"method": "r²SCAN+rVV10", "program": "our DFT code", "energy_above_hull_meV_per_atom": 60, "magnetic_order": "none"}, "notes_on_the_results": {"notes": ["Part of Ac 6d lies far down, among the s bands, which pull its lower mark down to −9.8 eV, and can pull its centre too, which comes out at −2.54 eV, so neither is given as a value.", "The highest energy at which Rb 4p holds most of the states is −10.57 eV, with no empty range between that and the next filled states.", "The rest of the states lies in shells that aren't named, such as most elements' outer s, or in no orbital, as between the atoms. At the conduction-band bottom it is so large that the named shells are a poor description. Most metals' empty p shells aren't projected on, so their neighbours' counts and shares take in part of that weight."]}, "run_times": {"this_property": ["Our DFT code, r²SCAN+rVV10 single point with density of states (12 atoms, 54 k-points, 432-point k-mesh for the density of states): 66 s on 16 vCPUs (Intel Xeon)."]}}